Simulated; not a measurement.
{"formula": "MgZr5In4", "space_group": "P4/mmm", "property": "magnetic moments under pressure", "method": {"name": "r²SCAN, from cells of slightly less and more volume with the shape and atoms relaxed, at 0 K", "program": "dft", "known_error": "In our tests of r²SCAN on three strongly magnetic metals, the net moment's fall with pressure was within 12% of the measured one in two of them, but three times too small in YFe₂, and in 29 crystals whose d ln m/d ln V was 1 or more, another meta-GGA found no magnetic order in half, and typically differed by a factor of two in the rest."}, "caution": "The crystal's structure or ground state is in some doubt; see the notes after the results.", "structure": {"cell": {"a": 3.136, "c": 22.447}, "sites": [["Mg", "1a", 0, 0, 0], ["Zr", "1d", 0.5, 0.5, 0.5], ["Zr", "2h", 0.5, 0.5, 0.1045], ["Zr", "2h", 0.5, 0.5, 0.3009], ["In", "2g", 0, 0, 0.2022], ["In", "2g", 0, 0, 0.4005]], "relaxed_in": "r²SCAN", "starting_structure": "a calculated one from the Alexandria database"}, "values": {"log_moment_slope_with_log_volume": null, "hydrostatic_bulk_modulus_GPa": 90.2}, "ground_state": {"method": "r²SCAN", "program": "dft", "energy_above_hull_meV_per_atom": 49, "magnetic_order": "ferromagnetic", "kind_of_order_is_decided_in_this_method": false}, "notes_on_the_results": {"notes": ["With 2% less and more volume (steps of 0.02 in ln V), and the shape and atoms relaxed, in the same magnetic order, the pressure changes by +1.88 and −1.72 GPa, which is a bulk modulus of 90.2 GPa. Each 1% of volume changes a by 0.30% and c by 0.40%.", "The moments are too weak for a slope, at 0.024 μB per atom. From the squeezed cell to the stretched one, the integral of the spin density's size is 0.029, 0.024 and 0.020 μB per atom.", "The remaining notes are on the crystal's structure and ground state.", "The magnetic order is undecided, since the lowest states are too close to rank with confidence. DFT often gives a metal weak moments that the real one lacks, so this one's may not be real."]}, "run_times": {"this_property": ["r²SCAN relaxation in a fixed cell, 7 runs (10 atoms, 484 k-points, spin-polarised): from 23 s (2 steps) to 52 s (3 steps) on 16 vCPUs, summing to 4.2 min."]}}